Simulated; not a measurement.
{"formula": "MgZnO2", "space_group": "Pmc2_1", "property": "a dopant's or impurity's charge states, levels and formation energy", "of": {"defect": "Ga on Zn's site"}, "series": ["Guests on Zn's site in MgZnO2 (Pmc2_1)", "Ga on Zn's site in different crystals"], "results": {"r²SCAN": {"method": {"name": "r²SCAN supercell at one k-point, searched from several starting structures in PBEsol, corrected for its size, and set against HSE06's band edges, with the energies of the states that are stable or nearly so from a larger supercell of 160 atoms", "program": "VASP 6.6.1 for the supercells and the alignment of the band edges, and our DFT code for the host's permittivities, gap in HSE06 and competing phases, with our own scripts for the search, the relaxations and the size correction", "known_error": "As it's run here, 16 levels of single donors were 0.12 eV from measured ones on average, or 39% of their mean depth. It gave no value for 4 more, which may be the harder ones. The tests of the method as it's run here weren't blind: the calculation, and our rules for which values count, were refined after results on those cases had been seen, though nothing was fitted to them. With earlier builds and no larger supercell, a blind test missed our pass mark on 20 donors, whose depths were 0.15 eV from measured ones on average (75% of the mean depth). Formation energies were checked only for 8 interstitial 3d metals in Si, and were 0.43 eV (16%) from measured ones on average, and mostly too low.", "formation_energies": "They are VASP's, all lowered by 0.08 eV, which is our DFT code's difference from it on single points at a charge of +1, each with its own elements. That is because VASP's PAW files here are lighter."}, "values": {"host_band_gap_in_HSE06_eV": 3.87, "stable_charges": [1, 0], "transition_levels": [{"charges": "+1/0", "rests_on": "a hydrogen-like model with r²SCAN's band mass", "above_valence_band_eV": 3.78, "below_conduction_band_eV": 0.08, "kind": "shallow donor"}], "formation_energy_with_fermi_level_at_valence_band_top_eV": {"+1": -3.12, "0": 0.66}, "formation_energy_with_fermi_level_in_mid_gap_eV": -1.19, "growth_for_these_energies": {"favours_the_defect": "most", "chemical_potentials_from_elements_at_0_K_eV": {"Ga": -0.48, "Zn": 0.0}, "in_equilibrium_with": ["the phases into which the crystal would decompose, in its place", "elemental Zn", "solid ZnO from the Materials Project", "solid ZnGa₂O₄ from the Materials Project"]}}, "bader_charges": {"method": "Bader's partition of r²SCAN's density in our DFT code, on VASP's structures and spins, in units of e. They are usually much smaller than formal charges.", "by_the_cell's_charge": {"+1": {"guest": 1.91, "atom_that_it_replaces": 1.27, "nearest_neighbours": [{"element": "O", "count": 4, "mean_charge": -1.48, "in_the_perfect_crystal": -1.5}]}}}, "second_code": {"method": "Our DFT code repeated the stable states in r²SCAN as single points on VASP's structures and spins, with its own PAW files and its own energies of the elements. It then searched each for a lower electronic state, with the spin free and the atoms held. The structures, the band edges, any change in a larger supercell and any hydrogen-like estimate are taken from the first calculation, so those aren't checked.", "formation_energy_from_the_elements_in_mid_gap": {"VASP_eV": -1.59, "dft_eV": -1.67, "difference_as_percent": -5.2}, "search_by_charge": {"+1": "It found no state more than 0.05 eV lower."}}}, "HSE06": {"method": {"name": "HSE06 supercell at one k-point, with the atoms relaxed from where r²SCAN left them after a search in PBEsol, and corrected for its size, with r²SCAN's changes of energy in a larger supercell of 160 atoms", "program": "Our DFT code, after the semilocal runs in VASP 6.6.1, with our own scripts for the search, the relaxations and the size correction", "known_error": "As it's run here, 19 levels of single donors were 0.10 eV from measured ones on average, or 32% of their mean depth. It gave no value for 1 more, which may be the harder ones. The tests of the method as it's run here weren't blind: the calculation, and our rules for which values count, were refined after results on those cases had been seen, though nothing was fitted to them. With an earlier build of VASP, no larger supercell and the atoms held, a blind test missed our pass mark on 20 donors, whose depths were 0.13 eV from measured ones on average (59% of the mean depth)."}, "values": {"host_band_gap_eV": 3.87, "stable_charges": [1, 0], "transition_levels": [{"charges": "+1/0", "rests_on": "a hydrogen-like model with r²SCAN's band mass", "above_valence_band_eV": 3.78, "below_conduction_band_eV": 0.08, "kind": "shallow donor"}]}}, "DD-RSH-CAM": {"method": {"name": "DD-RSH-CAM supercell at one k-point, with the atoms relaxed from where r²SCAN left them after a search in PBEsol, and corrected for its size, with r²SCAN's changes of energy in a larger supercell of 160 atoms", "program": "Our DFT code, after the semilocal runs in VASP 6.6.1, with our own scripts for the search, the relaxations and the size correction", "known_error": "As it's run here, 20 levels of single donors were 0.15 eV from measured ones on average, or 50% of their mean depth, and mostly too deep. The tests of the method as it's run here weren't blind: the calculation, and our rules for which values count, were refined after results on those cases had been seen, though nothing was fitted to them. With an earlier build of VASP, no larger supercell and the atoms held, a blind test missed our pass mark on 17 donors, whose depths were 0.19 eV from measured ones on average (79% of the mean depth)."}, "values": {"host_band_gap_eV": 5.73, "stable_charges": [1, 0], "transition_levels": [{"charges": "+1/0", "rests_on": "a hydrogen-like model with r²SCAN's band mass", "above_valence_band_eV": 5.65, "below_conduction_band_eV": 0.08, "kind": "shallow donor"}]}}}, "agreement": "The functionals r²SCAN, HSE06 and DD-RSH-CAM agree that this defect can turn positive (a donor level), and that it is stable at a charge of +1 and 0. A level counts here however deep it is, and needn't dope the crystal. The one level that can be compared is (+1/0): r²SCAN, HSE06 and DD-RSH-CAM make it shallow by the same hydrogen-like model, and differ by 1% of the gap. These results aren't independent: the hybrids start from r²SCAN's structures and spins, or from each other's, and try no other charge, and r²SCAN takes HSE06's band edges.", "formation_energy_from_the_elements_in_mid_gap": {"about": "The guest comes from its element at 0 K, and any atom that it replaces returns to its own, so no compound limits their chemical potentials. The Fermi level is in the middle of HSE06's gap, and each method has its own lowest charge there. The elements have r²SCAN's structures and magnetic orders in each method, but for weak moments and moves worth under 0.05 eV, and any change that r²SCAN found in a larger supercell is added in each. Unless it's noted otherwise, the r²SCAN and rev-vdW-DF2 values are VASP's, shifted by our DFT code's difference from it on single points in r²SCAN. The HSE06 value comes from the same code and supercells as its levels, with no dispersion forces. The rev-vdW-DF2 value comes from single points in VASP on r²SCAN's structures and spins, at each charge within 0.5 eV of the lowest in r²SCAN. HSE06's and rev-vdW-DF2's formation energies haven't been checked against measurements.", "r²SCAN": {"program": "VASP, shifted towards our DFT code", "charge": 1, "energy_eV": -1.67}, "HSE06": {"program": "our DFT code", "charge": 1, "energy_eV": -1.68, "by_charge_with_fermi_level_at_valence_band_top_eV": {"+1": -3.62}}, "rev-vdW-DF2": {"program": "VASP, shifted towards our DFT code", "charge": 1, "energy_eV": -1.65}, "agreement": {"on_the_sign": "they agree", "spread_eV": 0.03, "spread_as_percent_of_the_mean_size": 2}}, "explaining_quantities": {"about": "These are for the first supercell, and the charges that came out stable, except those whose energy is only an estimate. Each functional relaxes from the last one's structure, and stops once it's predicted to gain under 8 meV more (16 in r²SCAN, after its first step), so distances may be a few hundredths of an Å off its own minimum, or still the last one's. One k-point can split bonds that should be equal, by as much as 6% for a soft centre in a narrow gap, and so a splitting of that size doesn't show a real distortion. A guest's move off its site may be false too. Orbitals are Kohn–Sham ones at the supercell's one k-point, which misses the band edges, and count from that functional's own valence-band top with no correction for the cell's charge, so they aren't transition levels. The nearest atoms needn't all be bonded.", "host_band_edges_on_r²SCAN's_structure_with_the_mean_potentials_aligned": {"r²SCAN": {"valence_band_top_eV": 0.0, "conduction_band_bottom_eV": 2.66}, "HSE06": {"valence_band_top_eV": -0.92, "conduction_band_bottom_eV": 2.95}}, "host_static_permittivity_in_r²SCAN_principal_values": [6.5, 6.9, 7.7], "r²SCAN": {"moments_and_shares": "within VASP's atomic spheres", "nearest_atoms_of_the_replaced_atom_Å": {"O": [1.97, 1.98, 1.98, 1.99]}, "by_charge": {"+1": {"nearest_atoms_Å": {"O": [1.86, 1.86, 1.86, 1.87]}, "guest_off_its_site_Å": 0.0, "largest_move_of_a_host_atom_Å": 0.12, "the_cell's_moment_μB": 0, "highest_filled_orbital": {"eV": -0.1, "percent_on_the_guest": 0}, "lowest_empty_orbital": {"eV": 3.36, "percent_on_the_guest": 3}}}}, "HSE06": {"moments_and_shares": "Hirshfeld's and Voronoi's, in our DFT code", "nearest_atoms_of_the_replaced_atom_Å": {"O": [1.97, 1.98, 1.98, 1.99]}, "by_charge": {"+1": {"nearest_atoms_Å": {"O": [1.86, 1.87, 1.87, 1.88]}, "guest_off_its_site_Å": 0.01, "largest_move_of_a_host_atom_Å": 0.11, "the_cell's_moment_μB": 0, "highest_filled_orbital": {"eV": -0.1, "percent_on_the_guest": 0}, "lowest_empty_orbital": {"eV": 4.59, "percent_on_the_guest": 2}}}}, "DD-RSH-CAM": {"moments_and_shares": "Hirshfeld's and Voronoi's, in our DFT code", "nearest_atoms_of_the_replaced_atom_Å": {"O": [1.98, 1.98, 1.98, 1.99]}, "by_charge": {"+1": {"nearest_atoms_Å": {"O": [1.85, 1.86, 1.86, 1.87]}, "guest_off_its_site_Å": 0.0, "largest_move_of_a_host_atom_Å": 0.13, "the_cell's_moment_μB": 0, "highest_filled_orbital": {"eV": -0.14, "percent_on_the_guest": 0}, "lowest_empty_orbital": {"eV": 6.48, "percent_on_the_guest": 2}}}}}, "structure": {"host": {"relaxed_in": "r²SCAN", "relaxed_by": "our DFT code", "cell": {"a": 3.265, "b": 5.614, "c": 5.153}, "sites": [["Mg", "2a", 0, 0.1706, 0], ["Zn", "2b", 0.5, 0.333, 0.5002], ["O", "2a", 0, 0.1638, 0.6163], ["O", "2b", 0.5, 0.3324, 0.1146]], "starting_structure": "an ordered model of a disordered alloy, made by putting other elements into a structure from the Materials Project or the Crystallography Open Database and relaxing it with the learned potential PET-OMat"}, "defect_in_r²SCAN": {"supercell_vectors_Å": [[-6.529, 5.614, 5.153], [-6.529, 5.614, -5.153], [-6.529, -5.614, 5.153]], "the_16_nearest_atoms_from_the_guest_by_charge_Å": {"+1": [["O", 0.0, 1.78, 0.55], ["O", -1.53, -0.89, 0.57], ["O", 1.53, -0.89, 0.57], ["O", 0.0, -0.01, -1.87], ["O", 0.0, 0.0, 3.14], ["Mg", -1.64, -0.91, 2.59], ["Mg", 1.64, -0.91, 2.59], ["Mg", -1.64, -0.91, -2.59], ["Mg", 1.64, -0.91, -2.59], ["Zn", 0.0, 1.91, -2.59], ["Zn", 0.0, 1.89, 2.61], ["Mg", -1.64, 2.8, 0.0], ["Mg", 1.64, 2.8, 0.0], ["Mg", -1.62, -2.82, 0.0], ["Mg", 1.63, -2.83, -0.01], ["Zn", -3.29, 0.02, -0.01]]}}}, "notes": {"on all the methods": ["Charges from +1 to −1 were calculated, in a supercell of 64 atoms whose images lie 10.0 Å apart. There, at one mean-value k-point, away from Γ, VASP relaxed 18 defect structures with PBEsol, and then, with r²SCAN, the best at each charge that the defect held. A relaxation stops, often at its first step in the second functional, once it is predicted to gain under 4 meV more in the first or 8 meV in the second (16 after its first step), and that gain is counted. One that runs out of steps may have up to 50 meV left. The size correction (after Kumagai and Oba) uses a static permittivity of 6.5 to 7.7 by axis. Of the structures in PBEsol, 4 began from random distortions, at a charge of +1. Where PBEsol left other forms near the best there, the lowest few were relaxed in r²SCAN too. Last, one in PBEsol began from the best structure of a nearby charge. That stage found no clearly lower state that is counted.", "At a charge of −1 the extra electrons spread widely from each of the search's usual starting structures that settled in PBEsol, whose conduction band lies too low. So four distorted starting structures were relaxed again at a k-point where that band lies 1.02 eV higher. The lowest structure that kept those electrons localised was relaxed in r²SCAN at the usual k-point, and kept them there too.", "Only the nearest neighbours are listed, so longer bonds may be left out.", "Every value leaves out spin–orbit coupling, which in r²SCAN hardly changes the host's gap.", "The host was relaxed with its symmetry kept. On a coarser k-mesh that both codes took, VASP's gap with the supercell's PAW files differs from our DFT code's in HSE06 by −0.040 eV (−1.0%), and in DD-RSH-CAM by −0.059 eV (−1.0%). The conduction-band bottom is set by our DFT code's gap, so depths below it from VASP's cells would change by as much against VASP's own.", "DD-RSH-CAM's share of exact exchange comes from the electronic permittivity in r²SCAN, and wasn't made self-consistent. Fitted to the screening in the random-phase approximation on r²SCAN's bands, its inverse range is 1.39 Å⁻¹.", "The search can still miss a lower structure. In 91 settled defects of a random sample, twelve further random starting structures at each charge that they held lowered the least energy at some Fermi level by over 0.1 eV in 11, in r²SCAN's first supercell. The median of those falls was 0.4 eV (17% of the gap), and the largest 1.9 eV. Counting unstable charges too, 27 of 424 states fell by over 0.1 eV. This record's values include no such further random structures.", "To scale any error here, 0.1 eV is 2.6% of this crystal's gap in HSE06. The tests and other runs of ours that the methods' notes cite mostly used earlier builds of the programs."], "on r²SCAN": ["Aligned by the mean electrostatic potential, HSE06's valence-band top lies 0.92 eV below r²SCAN's, and its conduction-band bottom 0.29 eV above r²SCAN's, whose gap is 2.66 eV with the supercell's settings. Unless it is said below, a deep level stays put while those edges move, so its depth changes by that edge's shift.", "With r²SCAN, VASP also relaxed the states that are stable or nearly so in a larger supercell, of 160 atoms whose images lie 13.1 Å apart, and corrected them likewise. That changed their energies by −0.01 eV at +1. The results include those changes, while the structures are the first cell's. Any other charge takes the change of the nearest one that was repeated. Counting from the valence-band top, the first cell alone gave (+1/0) shallow, about 0.084 eV from the conduction-band bottom by a hydrogen-like model.", "The level (+1/0) is shallow: no deeper state of its electron was found by a search that began in PBEsol, and a hydrogen-like model with a calculated band mass of 0.3 free-electron masses binds it by roughly 0.084 eV.", "At a charge of +1, it has 4 O at 1.86 Å, where Zn had 4 O at 1.98 Å.", "These energies put the crystal 51 meV per atom above its competing phases of other formulas, so it is taken as level with them, which narrows the chemical potentials' range or fixes them.", "With the Fermi level at the valence-band top, the formation energy is 6.25 eV at a charge of −1. By these runs that charge is never stable, and in a larger cell the defect may not keep it.", "O₂ is taken as no richer than at 1000 K and 1 bar, and all else is at 0 K. With the Fermi level less than 3.12 eV above the valence-band top its energy is below zero, so it would form until it had pushed the Fermi level back. No growth is in equilibrium with so unstable a crystal. ", "HSE06 often makes so wide a gap too narrow, by a few tenths of an eV or, in the widest, by over 2 eV, so levels may lie further from one edge or both than is given, and one just inside the true gap may be missed. The edges' error also passes into the formation energies of charged states, and of those with a shallow or localised carrier.", "The chemical potentials rest on energies at 0 K in r²SCAN, by our DFT code, of the elements, the host and any competing phases, each relaxed within its symmetry and searched for lower magnetic states in small cells. Those phases were picked from lists of known and predicted crystals by earlier calculations and learned potentials' estimates, so one may have been missed. Unmeasured cells that seem to be only the host with a little of the guest weren't counted."], "on HSE06": ["Our DFT code then relaxed the perfect cell and three of the defect's structures in HSE06, on the same lattice. The perfect cell's atoms moved by up to 0.01 Å, which gained 0.01 eV, and the defect's structures were given the same moves beforehand. The valence-band top and the gap of 3.87 eV are HSE06's by our DFT code for the crystal's own cell, whose atoms were relaxed likewise, but on a k-mesh and with its symmetry kept. That hardly changed the gap.", "At each structure's end our DFT code searched for a lower electronic state, with the net spin free. The atoms were held in that search, so it can miss a state that is lower only once they have moved. For the states that count it found none more than 0.03 eV lower.", "With r²SCAN, VASP also relaxed the states that are stable or nearly so in a larger supercell, of 160 atoms whose images lie 13.1 Å apart, and corrected them likewise. That changed their energies by −0.01 eV at +1. HSE06 wasn't run in that cell, and its energies at those charges are given the same changes. Any other charge takes the change of the nearest one that was repeated.", "As the Fermi level rises through the gap, the defect's charge goes from +1 to 0. (+1/0) is shallow: no deeper state of its electron was found, and a hydrogen-like model with a calculated band mass of 0.3 free-electron masses binds it by roughly 0.084 eV. No negative state was found to be stable in the gap.", "Counting from the valence-band top, the study from r²SCAN's energies, in the same gap, has (+1/0) shallow, about 0.084 eV from the conduction-band bottom by a hydrogen-like model.", "At a charge of +1, it has 4 O at 1.87 Å, where Zn had 4 O at 1.98 Å.", "In HSE06 some of the charge is in a band at a charge of 0, so that state is left out.", "The defect's own relaxation in HSE06 gained 0.01 eV at +1 and 0.02 eV at −1.", "These further numbers aren't settled. A state at a charge of 0 isn't counted, since some of the charge is in a band. If it is counted, then by HSE06's own states, at +1, 0 and −1, (+1/0) lies 0.34 eV inside the conduction band. The energy of so spread an electron depends on the cell. At its one k-point, the perfect crystal's lowest empty level lies 0.88 eV above the conduction-band bottom, and the electron gains up to 0.17 eV by exchange with itself.", "A shallow level's depth isn't the hybrid's own, since the model takes the mass and permittivity that the study in r²SCAN used. HSE06 often makes so wide a gap too narrow, by a few tenths of an eV or, in the widest, by over 2 eV, so levels may lie further from one edge or both than is given, and one just inside the true gap may be missed."], "on DD-RSH-CAM": ["Our DFT code then relaxed the perfect cell and three of the defect's structures in DD-RSH-CAM, on the same lattice. The perfect cell's atoms moved by up to 0.01 Å, which gained 0.01 eV, and the defect's structures were given the same moves beforehand. The valence-band top and the gap of 5.73 eV are DD-RSH-CAM's by our DFT code for the crystal's own cell, whose atoms were relaxed likewise, but on a k-mesh and with its symmetry kept. That widened the gap by 0.01 eV. DD-RSH-CAM's share of exact exchange falls from 100% at short range to 30% at long range, which is the inverse of the crystal's electronic permittivity, and is half way between at 0.3 Å.", "At each structure's end our DFT code searched for a lower electronic state, with the net spin free. The atoms were held in that search, so it can miss a state that is lower only once they have moved. For the states that count it found none more than 0.03 eV lower.", "With r²SCAN, VASP also relaxed the states that are stable or nearly so in a larger supercell, of 160 atoms whose images lie 13.1 Å apart, and corrected them likewise. That changed their energies by −0.01 eV at +1. DD-RSH-CAM wasn't run in that cell, and its energies at those charges are given the same changes. Any other charge takes the change of the nearest one that was repeated.", "As the Fermi level rises through the gap, the defect's charge goes from +1 to 0. (+1/0) is shallow: no deeper state of its electron was found, and a hydrogen-like model with a calculated band mass of 0.3 free-electron masses binds it by roughly 0.084 eV. No negative state was found to be stable in the gap.", "Counting from the valence-band top, the study from r²SCAN's energies, in HSE06's gap of 3.9 eV, has (+1/0) shallow, about 0.084 eV from the conduction-band bottom by a hydrogen-like model.", "At a charge of +1, it has 4 O at 1.86 Å, where Zn had 4 O at 1.98 Å.", "In DD-RSH-CAM some of the charge is in a band at a charge of 0, so that state is left out.", "The defect's own relaxation in DD-RSH-CAM gained 0.01 eV at +1 and 0.04 eV at −1.", "These further numbers aren't settled. A state at a charge of 0 isn't counted, since some of the charge is in a band. If it is counted, then by DD-RSH-CAM's own states, at +1, 0 and −1, (+1/0) lies 0.07 eV below the conduction-band bottom. The energy of so spread an electron depends on the cell. At its one k-point, the perfect crystal's lowest empty level lies 0.90 eV above the conduction-band bottom, and the electron gains up to 0.57 eV by exchange with itself.", "A shallow level's depth isn't the hybrid's own, since the model takes the mass and permittivity that the study in r²SCAN used. In our tests on oxides of Zn, Cd or main-group metals, DD-RSH-CAM's gap was usually wider than the measured one, in nine of them by 0.7 eV on average. So this gap may be too wide, and levels may lie nearer one edge or both than is given."]}, "run_times": ["HSE06 single point, with a search for lower states, in our DFT code (64 atoms): 159 s on 8 vCPUs (AMD EPYC).", "HSE06 relaxation, with a search for lower states, in our DFT code, 4 runs (64 atoms): 133 to 699 s each on 8 vCPUs (AMD EPYC, Intel Xeon).", "HSE06 band edges of the host in our DFT code (8 atoms): 12 s on 16 vCPUs (AMD EPYC).", "HSE06 relaxation of the host's own cell in our DFT code (8 atoms): 16 s on 8 vCPUs (AMD EPYC).", "HSE06 band edges of the host in our DFT code (8 atoms): 24 s on 8 vCPUs (AMD EPYC).", "DD-RSH-CAM single point, with a search for lower states, in our DFT code (64 atoms): 240 s on 8 vCPUs (AMD EPYC).", "DD-RSH-CAM relaxation, with a search for lower states, in our DFT code, 4 runs (64 atoms): 191 to 735 s each on 8 vCPUs (AMD EPYC, Intel Xeon).", "DD-RSH-CAM band edges of the host in our DFT code (8 atoms): 14 s on 16 vCPUs (AMD EPYC).", "DD-RSH-CAM relaxation of the host's own cell in our DFT code (8 atoms): 81 s on 8 vCPUs (Intel Xeon).", "DD-RSH-CAM band edges of the host in our DFT code (8 atoms): 54 s on 8 vCPUs (Intel Xeon).", "HSE06 single point of a reference in our DFT code, 2 runs (2 to 4 atoms): 28 to 37 s each on 8 vCPUs (AMD EPYC).", "r²SCAN single point, with a search for lower states, in our DFT code, 2 runs (64 atoms): 29 s each on 8 vCPUs (AMD EPYC).", "r²SCAN single point of a reference in our DFT code, 2 runs (2 to 4 atoms): 4 to 6 s each on 8 vCPUs (AMD EPYC)."]}